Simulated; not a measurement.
{"formula": "Mn(PO4)F", "space_group": "P-1", "property": "orbital make-up of the electronic states", "method": {"name": "r²SCAN+U (U = 1.7 eV on Mn), with Löwdin's projections of the states", "program": "our DFT code", "known_error": "In our tests on eleven compounds of Cr to Ni, VASP's U, which acts on other orbitals than our DFT code's, gave the d states 1 to 9 points more of the valence edge, in one made the lowest empty state another band's, and moved the d states' centre up by up to 0.4 eV and the anion's p down by up to 0.6 in the five where those were compared, while another choice of orbitals often changes a share by 10 to 60% of itself."}, "notes": ["Our DFT code projects the states on free atoms' orbitals, made orthogonal by Löwdin's method, and our own script averages over energy, so counts and shares are approximate.", "A shell's centre is the mean energy of the middle 80% of its filled states, over all its element's atoms, and its marks are the means around their 10% and 90% points. Its count includes its share of the bonds, so a formally empty shell has one too.", "What a shell has below the lowest energy that is counted, as in the 2s bands of N, O and F, is left out, so its count can be short.", "Energies are from the valence-band top, and states are counted down to −12 eV. A shell may have gaps between its marks, so its centre is a mean and needn't be a level. Weight in a distant band can pull a mark far out, and the centre too.", "The U lowers the filled states of the shell that it acts on and raises the empty ones, so these figures depend on its size.", "The shares of the highest filled and the lowest empty state are means over any states that are degenerate with them. Those within 0.3 eV can differ, since a flatter band nearby can outweigh that state.", "The rest of the states lies in shells that aren't named, such as most elements' outer s, or in no orbital, as between the atoms. Most metals' empty p shells aren't projected on, so their neighbours' counts and shares take in part of that weight.", "The remaining notes are on the crystal's structure and ground state.", "In our tests on oxides, the gap in r²SCAN with a U missed measured ones by 0.5 eV on average, and was about as often too wide as too narrow.", "r²SCAN+U can choose the wrong magnetic order, or give one to a crystal that really has none."], "values": {"filled_shells": {"Mn 3d": {"electrons_per_atom": 4.7, "centre_eV": -4.49, "lower_mark_eV": -6.8, "upper_mark_eV": -1.5}, "P 3p": {"electrons_per_atom": 1.0, "centre_eV": -5.12, "lower_mark_eV": -6.7, "upper_mark_eV": -2.2}, "O 2p": {"electrons_per_atom": 5.0, "centre_eV": -2.87, "lower_mark_eV": -6.7, "upper_mark_eV": -0.5}, "F 2p": {"electrons_per_atom": 5.5, "centre_eV": -4.52, "lower_mark_eV": -6.6, "upper_mark_eV": -2.4}}, "shares_within_0.3_eV_of_the_valence_band_top_percent": {"O 2p": 92, "Mn 3d": 6, "F 2p": 1, "the rest": 1}, "shares_within_0.3_eV_of_the_conduction_band_bottom_percent": {"Mn 3d": 61, "O 2p": 19, "F 2p": 13, "the rest": 7}, "shares_of_the_highest_filled_state_percent": {"O 2p": 92, "Mn 3d": 6, "the rest": 1}, "shares_of_the_lowest_empty_state_percent": {"Mn 3d": 65, "O 2p": 14, "F 2p": 13, "the rest": 7}, "other_spins_edge_below_the_valence_band_top_eV": 0.07, "other_spins_edge_above_the_conduction_band_bottom_eV": 1.65, "top_and_bottom_have_opposite_spins": false}, "structure": {"cell": {"a": 5.014, "b": 5.062, "c": 7.04, "alpha": 109.58, "beta": 106.96, "gamma": 97.06}, "sites": [["Mn", "1a", 0, 0, 0], ["Mn", "1h", 0.5, 0.5, 0.5], ["P", "2i", 0.0599, 0.3805, 0.7364], ["O", "2i", 0.1458, 0.1658, 0.8395], ["O", "2i", 0.1617, 0.6906, 0.9088], ["O", "2i", 0.2051, 0.3467, 0.569], ["O", "2i", 0.2687, 0.7052, 0.3782], ["F", "2i", 0.3537, 0.183, 0.2323]], "relaxed_in": "r²SCAN+U (U = 1.7 eV on Mn)", "starting_structure": "a calculated one from the Materials Project"}, "ground_state": {"method": "r²SCAN+U", "program": "our DFT code", "energy_above_hull_meV_per_atom": 31, "magnetic_order": "ferromagnetic"}, "run_times": {"this_property": ["Our DFT code, r²SCAN+U single point with density of states (14 atoms, 245 k-points, 1,296-point k-mesh for the density of states, spin-polarised): 81 s on 16 vCPUs (AMD EPYC)."]}}